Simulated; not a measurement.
{"formula": "ZnGa2S4", "space_group": "P-42m", "property": "point defect", "of": {"defect": "S on Zn's site"}, "method": {"name": "HSE06 supercell at one k-point, with the atoms held where r²SCAN left them after a search in PBEsol, and corrected for its size", "program": "VASP 6.6.1, with our DFT code for the band gap and the permittivities, and pydefect 0.10.1 for the correction"}, "notes": ["Charges from +4 to −2 were calculated, in a supercell of 56 atoms whose images lie 10.8 Å apart. There, at one mean-value k-point, away from Γ, VASP relaxed 27 defect structures with PBEsol, and then, with r²SCAN, the best at each charge that the defect held. A relaxation stops, often at its first step in the second functional, once it is predicted to gain under 4 meV more in the first or 8 meV in the second, and that gain is counted. One that runs out of steps may have up to 50 meV left. The size correction (after Kumagai and Oba) uses a static permittivity of 8.5 to 9.1 by axis.", "VASP then ran HSE06 on six of the defect's structures and on the perfect cell, with the atoms held. Those are the states that were stable in r²SCAN or might become so, and the hybrid hasn't tested any other charge. The valence-band top is the perfect cell's highest level, moved by r²SCAN's step from its k-point to the true top, and the gap of 3.2 eV is HSE06's by our DFT code.", "Only the nearest neighbours are listed, so longer bonds may be left out.", "The remaining notes are on the crystal's structure and ground state.", "A real form can lie above another if it is made at high pressure or temperature. DFT can also misrank two forms, as r²SCAN puts rutile above anatase, and hcp Co above bcc.", "The gap in r²SCAN is typically 20 to 30% too narrow, by our tests."], "caution": "Some of these results are doubtful; see the notes after them.", "structure": {"cell": {"a": 5.191, "c": 5.387}, "sites": [["Zn", "1a", 0, 0, 0], ["Ga", "2f", 0.5, 0, 0.5], ["S", "4n", 0.2621, 0.2621, 0.2453]], "relaxed_in": "r²SCAN", "starting_structure": "a calculated one from the Materials Project"}, "values": {"host_band_gap_eV": 3.17, "stable_charges": null, "transition_levels": [{"charges": "+3/+1", "above_valence_band_eV": null, "below_conduction_band_eV": null}, {"charges": "+1/0", "above_valence_band_eV": 0.75, "below_conduction_band_eV": 2.42}, {"charges": "0/-2", "above_valence_band_eV": 2.29, "below_conduction_band_eV": 0.88}]}, "ground_state": {"method": "r²SCAN", "program": "our DFT code", "energy_above_hull_meV_per_atom": 9, "magnetic_order": "none"}, "notes_on_the_results": {"notes": ["At a charge of +2 it was run only without spin, between two states that have spin. So a lower state there may have been missed, and the level that skips it isn't settled.", "As the Fermi level rises through the gap, the defect's charge seems to go from +3 to +1, then 0, then −2. (+3/+1) isn't settled, and came out 0.37 eV above the valence-band top and 2.81 eV below the conduction-band bottom. It takes more than one electron at once (negative U), and there the charge +2 lies 0.33 eV higher. (+1/0) lies 0.75 eV above the valence-band top and 2.42 eV below the conduction-band bottom. (0/−2) lies 2.29 eV above the valence-band top and 0.88 eV below the conduction-band bottom. It takes more than one electron at once (negative U), and there the charge −1 lies 0.14 eV higher.", "Counting from the valence-band top, the study from r²SCAN's energies, in the same gap, has (+3/+1) at 0.23 eV; (+1/0) at 0.90 eV; (0/−2) at 2.24 eV.", "At a charge of +3, with one unpaired electron and 57% of the atoms' spin on one S, it has 2 S at 2.07 Å, where Zn had 4 S at 2.33 Å (of which 2 S are now 2.86 to 3.25 Å away), and lies 0.4 Å off the site, and one S atom has moved 0.8 Å away from the defect's site, and two S have formed a bond of 2.12 Å. At a charge of +1, with one unpaired electron and 76% of the atoms' spin on three S, it has 2 S at 2.08 Å, where Zn had 4 S at 2.33 Å (of which 2 S are now 2.95 Å away), and lies 0.6 Å off the site. At a charge of 0, it has 2 S at 2.10 Å, where Zn had 4 S at 2.33 Å (of which 2 S are now 2.83 to 3.18 Å away), and lies 0.8 Å off the site. At a charge of −2, it has 1 S at 2.08 Å and 1 Ga at 2.28 Å, where Zn had 4 S at 2.33 Å (of which 3 S are now 2.78 to 3.37 Å away), and lies 1.5 Å off the site, and one S atom has moved 0.9 Å away from the defect's site.", "HSE06 often makes so wide a gap too narrow, by a few tenths of an eV or, in the widest, by over 2 eV, so levels may lie further from one edge or both than is given, and one just inside the true gap may be missed.", "The remaining notes are on the crystal's structure and ground state.", "The crystal lies 9 meV per atom above another structure of this formula, one from the Materials Project in space group I-4."], "on_the_method": {"known_error": "This sort of defect wasn't checked systematically, but donors' levels deeper than 0.1 eV were 0.3 eV from measured ones on average, and anion vacancies' 0.5 eV."}}, "run_times": {"this_property": ["Our DFT code, r²SCAN single point (7 atoms, 54 k-points): 8 s on 4 vCPUs (Intel Xeon).", "Our DFT code, HSE06 single point with band energies, 2 runs (7 atoms, 54 k-points): 19 s (bands at 1 k-point) and 43 s (bands at 4 k-points) on 16 vCPUs (Intel Xeon).", "Our DFT code, r²SCAN single point with band energies (7 atoms, 128 k-points, bands at 4 k-points): 9 s on 4 vCPUs (Intel Xeon).", "Our DFT code, r²SCAN DFPT Γ-point phonons, permittivity and Born charges with their ground state (7 atoms, 96 k-points, further k-points of its own for the field's response): 44 s on 4 vCPUs (AMD EPYC 9R45).", "pydefect, finite-size charge corrections, 33 runs: 2 to 3 s each on 4 vCPUs, summing to 72 s.", "Its runs, timed or not, include those on the perfect crystal, and the semilocal search for the defect's structures."]}}